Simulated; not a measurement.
{"formula": "Li4Ag4Au", "space_group": "I4/mmm", "property": "Mössbauer parameters", "of": {"nucleus": "197Au"}, "method": {"name": "r²SCAN", "program": "dft", "known_error": "Those of linear gold(I) were 11 to 38% too small, and those of square-planar gold(III) up to 1.9 mm/s off, most of all where the measured one is near zero."}, "notes": ["Spin–orbit coupling is left out, which can move the gradients at and beside Au. In our tests it moved some heavy elements' by next to nothing, and Bi's in Bi₂Se₃ by over half.", "The line was fitted to shifts from −1.47 to +2.45 mm/s, so one outside that range may be further off."], "values": {"sites": {"Au": {"isomer_shift_mm_per_s": null, "quadrupole_splitting_mm_per_s": 2.85, "Vzz_1e21_V_per_m2": 26.9, "asymmetry": 0, "Vzz_axis": "along c"}}}, "structure": {"cell": {"a": 8.486, "c": 4}, "sites": [["Li", "8h", 0.338, 0.338, 0], ["Ag", "8i", 0.3298, 0, 0], ["Au", "2a", 0, 0, 0]], "relaxed_in": "r²SCAN", "starting_structure": "a calculated one from the Alexandria database"}, "ground_state": {"method": "r²SCAN", "program": "dft", "energy_above_hull_meV_per_atom": 8, "magnetic_order": "none"}, "notes_on_the_results": {"notes": ["The parameters are for atoms at rest. Velocities are for the γ ray of 77.3 keV. The splitting has the sign of eQVzz, for the ground level's tabulated quadrupole moment Q of +547 mb (Stone, IAEA, INDC(NDS)-0833, 2021).", "At Au the isomer shift comes out as +3.87 mm/s.", "By Löwdin's projections in the DFT code, Au's d orbitals hold 9.81 electrons, and dxy + dx²−y² − (dxz + dyz)/2 − dz² is −0.03, with z along the axis of Vzz. These counts move charge from anions to cations, so they compare only between sites with like neighbours, and to about 0.03 electron. A positive imbalance makes Vzz more positive, but uneven p orbitals, which aren't counted, often outweigh it.", "The isomer shift is against a source in Pt, from the density at the nucleus by a straight line that is fitted to the measured shifts of 12 sites. It misses those by nearly a fifth of their range, so the shift isn't given as a value."]}, "run_times": {"this_property": ["r²SCAN single point with electric field gradients (9 atoms, 2,880 k-points): 45 s on 4 vCPUs (Intel Xeon).", "r²SCAN single point with electric field gradients on a coarser k-mesh as a check (9 atoms, 1,296 k-points): 12 s on 4 vCPUs (Intel Xeon).", "r²SCAN single point (9 atoms, 648 k-points): 35 s on 4 vCPUs (Intel Xeon).", "Together these used 6.1 vCPU-minutes."]}}